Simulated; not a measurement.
{"formula": "Sr2MnMoO6", "space_group": "C2/c", "property": "magnetic ground state among collinear orders", "method": {"name": "r²SCAN+U (U = 1.7 eV on Mn and 2.7 eV on Mo)", "program": "dft", "known_error": "On oxides and halides with a U in our tests, it told rightly whether a magnet has a net moment or is an antiferromagnet in 158 of 184, missed measured ordered moments by 0.3 μB on average, and gave an order to 10 of 11 that really have none. Its competing phases and elements may have used any of our builds. Put on one zero, their energies agreed within 0.13 meV per atom in nine of ten, but about one magnetic run in fifty ended in another state."}, "notes": ["The moments are spins alone, and a site's is that within a sphere whose radius is about 0.4 of its atom's shortest bond.", "In our tests on oxides of divalent Mn or Ni, the gap in r²SCAN with a U was mostly too narrow, by up to 1.8 eV."], "caution": "Some of these results are doubtful; see the notes after them.", "structure": {"cell": {"a": 7.953, "b": 8.069, "c": 7.992, "beta": 90.12}, "sites": [["Sr", "4e", 0, 0.0097, 0.25], ["Sr", "4e", 0, 0.5083, 0.25], ["Mn", "4c", 0.25, 0.25, 0], ["Mo", "4d", 0.25, 0.25, 0.5], ["O", "8f", 0.0141, 0.2224, 0.5423], ["O", "8f", 0.2068, 0.2482, 0.2637], ["O", "8f", 0.2208, 0.4863, 0.5019]], "relaxed_in": "r²SCAN+U (U = 1.7 eV on Mn and 2.7 eV on Mo)", "starting_structure": "a calculated one from the Materials Project"}, "values": {"magnetic_order": "antiferromagnetic", "kind_of_order_is_decided_in_this_method": true, "net_moment_μB_per_formula_unit": 0.0, "site_moments_μB": {"Mn": [4.15, -4.15]}, "list_of_orders": [{"order": "spins opposed in half of the Mn–Mn pairs at 5.63 Å and half at 5.68 Å", "energy_meV_per_magnetic_atom": -15.6}, {"order": "spins opposed in half of the Mn–Mn pairs at 5.63 Å and 3/4 at 5.68 Å", "energy_meV_per_magnetic_atom": -13.4}, {"order": "the ground state's order (spins opposed in all of the Mn–Mn pairs at 5.63 Å and half at 5.68 Å)", "energy_meV_per_magnetic_atom": -12.7}, {"order": "spins opposed in half of the Mn–Mn pairs at 5.63 Å and 1/4 at 5.68 Å", "energy_meV_per_magnetic_atom": -8.9}, {"order": "parallel spins", "energy_meV_per_magnetic_atom": 0}]}, "ground_state": {"method": "r²SCAN+U", "program": "dft", "energy_above_hull_meV_per_atom": 0}, "notes_on_the_results": {"notes": ["By their coarse meshes of k-points, the list's energies can be several meV off.", "The crystal's relaxation began in space group P4_2/n with 40 atoms in the primitive cell, and didn't keep that symmetry.", "Spins are opposed in all of the Mn–Mn pairs at 5.64 Å and in half at 5.67 Å. The spins form alternating (100) layers, 4.0 Å apart.", "No state is clearly lower than this one, of those found from 13 collinear starts. The list's distances and energies, per Mn, are from rougher runs with fewer k-points, on the structure relaxed from parallel spins. With the two compared states relaxed and with the full k-points, this state lies 15.0 meV per Mn below parallel spins. The list leaves out further states, from −8.7 up."]}}